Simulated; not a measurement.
{"step": "Al(N(CH3)2)(acac)* → Al(acac)* + N(CH3)2*", "abbreviations": {"acac": "acetylacetonate, C5H7O2"}, "face": "RuAl(110)", "about": "Part of a network of reactions for the thermal atomic layer deposition of RuAl on itself. The slab was cut from the crystal at rev-vdW-DF2's lattice (a = 2.993 Å), and is 6.3 Å thick, with its lowest 50% of atoms held and Al and Ru outermost. In rev-vdW-DF2 its surface energy is 42% above that of the lowest face that was tried, (100), at chemical potentials midway between those of the film's equilibria with its two neighbouring solids. In rev-vdW-DF2's tests of this slab with Cl, CO and an adatom, a finer k-mesh than the energies' moved an energy of adsorption by up to 0.007 eV (0.4%), a wider cell (where the site was the same) by 0.01 eV (0.6%), and more held layers by 0.05 eV (2.7%), where the percentages are of those energies' mean size. The clean slab has no moment in rev-vdW-DF2, but r²SCAN+rVV10 has a magnetic state that is 1 meV an atom lower, which isn't used.", "method": "Plane-wave PAW DFT in our DFT code. rev-vdW-DF2 made the structures and vibrations, from starts that learned potentials proposed, and r²SCAN+rVV10, optB88-vdW and RPBE are single points on those structures. optB88-vdW is close kin to rev-vdW-DF2, so their agreement shows little, and RPBE has no dispersion, so it binds large fragments too weakly. A star marks what is adsorbed. Each fragment is alone in its cell on a clean face, where a film that grows is crowded and rough. Energies are electronic, with no zero-point energy unless they say so. The slab is Al56Ru56, with its lowest 56 atoms held, in a cell of 1.77 nm² by 27.5 Å, with a dipole correction. Its k-mesh is 2×2 shifted for structures and 3×3 shifted for energies, which are extrapolated from a Gaussian smearing of 0.2 eV. Each energy had a search for lower electronic states. rev-vdW-DF2's also tested for a magnet, and the other methods have spin only where it found one. Wavenumbers are with the slab held still, so by the reduced mass the stretch of a bond to one of its atoms is too low, by up to about half where that atom is much the lighter. Reactants and products are each at their lowest found, and apart, from runs that aren't among those timed here. Atoms count as bonded within 1.22 times the sum of their covalent radii plus 0.1 Å, and hollows of different stacking aren't told apart.", "search": "The learned potential PET-MAD began 18 scans and 40 guesses with the bonds half made, and refined the lowest, which it also tried at 24 other places. Another learned potential climbed from 32 copies of the lowest tops. DFT tried 3 of the lowest paths, and a lower one may exist. Moves between sites and conformers are taken to be faster than the step. One calculator jumped between all these structures, which is the likely cause of any warning on its trajectory's energy.", "known_errors": ["Against 15 barriers of small molecules on Ru, Rh, Ir and NiAl, derived from measurements (three are those of functionals that match molecular beams, one of them RPBE), the mean absolute error was 0.41 eV (46% of the mean size) in rev-vdW-DF2, 0.50 (55%) in r²SCAN+rVV10, 0.35 (39%) in optB88-vdW and 0.16 (18%) in RPBE. On average rev-vdW-DF2 put the 7 from the gas 0.56 eV (77%) too low, the 5 splittings on the surface 0.29 eV (31%) too low and the 3 recombinations 0.28 eV (22%) too high. In rev-vdW-DF2, 29 differences between them of over 0.2 eV (0.87 on average) were 58% off, and 86% had the right sign. So rev-vdW-DF2 missed our pass mark (0.2 eV and 25%, with differences under 50% off and 85% right in sign). RPBE met it. Trends between faces are barely tested. No measured case had a halogen, a precursor or a large ligand, or was on Mo or a silicide.", "In all 26 whole reactions that were checked against tabulated enthalpies (of metal halides, carbonyls and RuO₄), all four methods put the way from the gaseous precursor to the film too far uphill, by a mean 1.6 to 1.9 eV a molecule (47% to 57% of the mean size). Their spread doesn't show this error, and how it's shared among the steps is unknown.", "A random 162 steps were searched again on PET-MAD alone, about three times as hard and from another seed. In rev-vdW-DF2 its top was over 0.1 eV lower (about 14% of a typical barrier) in 24, and that much higher in 11. Only 10 of the lower ones were converged saddles that lead to the products, and those were at most 0.5 eV lower.", "As a test of the program alone, VASP made r²SCAN+rVV10 single points on the same structures for 1099 steps of smaller fragments without spin. Its barriers differed from our DFT code's by a mean 0.004 eV (0.6% of their mean size), and by at most 0.03."], "outcome": "The top is a saddle that was converged on DFT's forces, with a negative curvature along its mode. DFT relaxations from its two sides gave the structures before and after it. Those could stop at 0.05 eV/Å, so either may be a shelf and no true minimum.", "top_above_the_reactants_eV": {"rev-vdW-DF2": 0.82, "r²SCAN+rVV10": 0.76, "optB88-vdW": 0.9, "RPBE": 1.08, "range": "0.32 eV, 36% of their mean size (0.14 eV without RPBE)"}, "reaction_energy_eV": {"rev-vdW-DF2": 0.57, "r²SCAN+rVV10": 0.62, "optB88-vdW": 0.64, "RPBE": 0.41, "range": "0.23 eV, 41% of their mean size (0.07 eV without RPBE)", "signs": "agree"}, "rates": {"about": "By transition-state theory, at kT/h over the highest in free energy of the top and the two sides, with no tunnelling, diffusion or count of equivalent paths. Where two fragments meet, a constant is per site, and is to be multiplied by both coverages. The adsorbate's atoms vibrate harmonically on a rigid slab, with imaginary modes and those under 50 cm⁻¹ raised to that, which understates the entropy of what is loosely bound.", "°C": [200, 300, 400], "forward": {"rev-vdW-DF2_zero_point_change_to_the_top_eV": -0.05, "rev-vdW-DF2_prefactor_over_the_top_at_300_°C_per_s": "1.1e+12", "log10_rate_constant_per_s": {"rev-vdW-DF2": [3.8, 5.2, 6.3], "r²SCAN+rVV10": [4.4, 5.8, 6.7], "optB88-vdW": [3.0, 4.6, 5.7], "RPBE": [1.1, 3.0, 4.4], "range": [3.3, 2.8, 2.3], "range_without_RPBE": [1.4, 1.2, 1.0]}}, "backward": {"rev-vdW-DF2_zero_point_change_to_the_top_eV": -0.01, "rev-vdW-DF2_prefactor_over_the_top_at_300_°C_per_s": "5.1e+11", "log10_rate_constant_per_s": {"rev-vdW-DF2": [9.1, 9.6, 9.9], "r²SCAN+rVV10": [10.3, 10.6, 10.7], "optB88-vdW": [9.1, 9.6, 9.9], "RPBE": [4.8, 6.0, 6.8], "range": [5.5, 4.6, 3.9], "range_without_RPBE": [1.2, 1.0, 0.8]}}}, "in_rev-vdW-DF2": {"apart": {"Al(N(CH3)2)(acac)*": "Al to 1 Al and 2 Ru; N to 1 Ru", "Al(acac)*": "Al to 2 Al and 2 Ru", "N(CH3)2*": "H to 1 Ru; N to 1 Al and 1 Ru"}, "along_the_path": {"before": {"eV_against_the_top_on_the_structures_mesh": -0.37, "parting_Al1–N20_Å": 1.93, "bonded": "Al to 1 Al and 2 Ru; O to 1 Ru; N to 1 Al"}, "top": {"eV_against_the_top_on_the_structures_mesh": 0.0, "parting_Al1–N20_Å": 2.48, "bonded": "Al to 1 Al and 2 Ru; O to 1 Ru; H to 1 Ru; N to 1 Al and 1 Ru"}, "after": {"eV_against_the_top_on_the_structures_mesh": -0.12, "parting_Al1–N20_Å": 3.34, "bonded": "Al to 2 Al and 2 Ru; O to 1 Ru; H to 1 Ru; N to 1 Al and 1 Ru"}}, "at_the_top": {"bonds_to_the_slab_Å": {"Al1–Ru(s)": [2.4, 2.84], "Al1–Al(s)": [2.61], "O15–Ru(s)": [2.26], "H19–Ru(s)": [1.99], "N20–Al(s)": [2.12], "N20–Ru(s)": [2.43]}, "own_bonds_Å": {"C2–C6": 1.5, "Al1–O7": 1.81, "C6–O7": 1.31, "C6–C8": 1.4, "C8–C10": 1.4, "C10–C11": 1.48, "Al1–O15": 1.86, "C10–O15": 1.31, "Al1–N20": 2.48, "C16–N20": 1.47, "N20–C21": 1.48}, "bader_charge_e": 0.31, "bader_charges_e": {"Al1": 2.02, "C2": 0.03, "C6": 0.69, "O7": -1.31, "C8": -0.03, "C10": 0.67, "C11": 0.0, "O15": -1.3, "C16": 0.27, "N20": -1.27, "C21": 0.3}, "work_function_eV": {"clean": 4.91, "with_it": 3.68}, "d_band_centre_of_the_bonded_atoms_when_clean_eV": -0.83, "largest_move_of_a_slab_atom_Å": 0.16, "wavenumbers_cm-1": "114i 38 48 65 101 110 113 120 148 159 177 195 216 225 234 254 277 283 346 348 395 407 426 483 513 522 609 624 688 789 862 929 937 989 991 1000 1009 1011 1052 1084 1108 1161 1169 1280 1312 1321 1340 1352 1383 1388 1391 1408 1413 1416 1419 1440 1464 1471 1525 2520 2835 2860 2871 2906 2935 2946 2973 2995 2999 3040 3054 3119", "structure_Å": "Al1 0.00 0.00 2.04; C2 -0.08 -0.43 6.14; H3 -0.46 -1.46 6.12; H4 -0.94 0.23 6.34; H5 0.66 -0.33 6.95; C6 0.50 -0.09 4.80; O7 -0.35 -0.16 3.81; C8 1.84 0.27 4.66; H9 2.45 0.32 5.56; C10 2.45 0.59 3.43; C11 3.86 1.02 3.32; H12 4.30 1.27 4.30; H13 4.46 0.20 2.87; H14 3.94 1.88 2.63; O15 1.77 0.51 2.32; C16 -2.06 2.37 2.48; H17 -2.08 1.78 3.42; H18 -2.42 3.39 2.70; H19 -2.81 1.82 1.83; N20 -0.71 2.37 1.88; C21 0.20 3.02 2.86; H22 1.24 2.98 2.51; H23 -0.07 4.08 3.00; H24 0.13 2.51 3.85; Al(s) -0.59 1.47 -0.03; Ru(s) -0.67 -1.12 0.03; Ru(s) 1.94 0.63 0.07; Ru(s) -3.14 2.39 -0.04; Ru(s) -0.70 3.99 0.07"}}, "notes": ["Whatever has over nine atoms other than H is in a wider cell than the rest. Each energy is taken against its own cell's clean slab."], "run_times": ["a search for a fragment's poses with the learned potential PET-MAD (136 atoms): 1,213 s on 16 vCPUs (AMD EPYC).", "a search for a step's saddles with the learned potential PET-MAD (136 atoms): 2,275 s on 16 vCPUs (AMD EPYC).", "rev-vdW-DF2 search for a saddle and its ends in our DFT code, with the learned potential PET-MAD choosing the steps (136 atoms): 1,618 s on 16 vCPUs (AMD EPYC).", "rev-vdW-DF2 relaxation of a slab in our DFT code (112 atoms): 59 s on 16 vCPUs (Intel Xeon).", "rev-vdW-DF2 single point on a slab in our DFT code, with a search for lower electronic states, 3 runs (112 to 136 atoms): 66 to 805 s each on 16 vCPUs (AMD EPYC, Intel Xeon).", "r²SCAN+rVV10 single point on a slab in our DFT code, with a search for lower electronic states, 2 runs (112 to 136 atoms): 235 to 247 s each on 16 vCPUs (AMD EPYC).", "optB88-vdW single point on a slab in our DFT code, with a search for lower electronic states, 2 runs (112 to 136 atoms): 145 to 178 s each on 16 vCPUs (Intel Xeon).", "RPBE single point on a slab in our DFT code, with a search for lower electronic states, 2 runs (112 to 136 atoms): 84 to 253 s each on 16 vCPUs (AMD EPYC, Intel Xeon).", "searches for saddles and their ends with a learned potential, and not DFT (136 atoms): 31 s on one shared H100.", "rev-vdW-DF2 force constants of an adsorbate by finite differences in our DFT code, 4 runs (136 atoms): 1,562 to 3,979 s each on 16 vCPUs (AMD EPYC, Intel Xeon)."]}